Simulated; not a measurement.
{"formula": "SrF2", "space_group": "Fm-3m", "property": "the electronic and static permittivities, Born charges and optical vibrations at Γ", "method": {"name": "the dielectric response, starting from the crystal as relaxed in r²SCAN+D3", "program": "our DFT code", "run_in": "r²SCAN+D3", "as_run": ["Our DFT code calculated the response to a field and the vibrations at Γ by perturbation theory in r²SCAN+D3, for the relaxed crystal."], "by_quantity": ["birefringence: r²SCAN+D3, of the electrons alone, at long wavelengths; in size", "refractive index: r²SCAN+D3, of the electrons alone, at long wavelengths"], "in_general": "Perturbation theory gives the electronic permittivity and, except in most magnets, the Born charges. Where it can't take the ground state's functional, another stands in. Harmonic vibrations give the ions' part. Against measurements, r²SCAN's electronic permittivity was typically 5% off (HSE06's 2%), at worst 31% high or 66% low, and the top frequency 3%. Across 120 crystals, r²SCAN's static permittivity was typically 4% off below 20, and 21% above. Our DFT code gives the electrons' response and force constants. A repeat uses VASP. Our own scripts take slopes where runs give only forces or Berry phases, impose symmetry and sum rules, find the modes, and apply Gonze and Lee's formulas."}, "notes": ["Our DFT code calculated the response to a field and the vibrations at Γ by perturbation theory in r²SCAN+D3, for the relaxed crystal."], "values": {"electronic_permittivity": 2.17, "static_permittivity": 6.5, "refractive_index": 1.472, "birefringence": 0, "lowest_optical_vibration_at_Γ_in_cm⁻¹": 226, "highest_vibration_at_Γ_without_the_longitudinal_shift_in_cm⁻¹": 293, "highest_vibration_at_Γ_with_the_longitudinal_shift_in_cm⁻¹": 392}, "structure": {"cell": {"a": 5.772}, "sites": [["Sr", "4a", 0, 0, 0], ["F", "8c", 0.25, 0.25, 0.25]], "relaxed_in": "r²SCAN+D3", "starting_structure": "a measured one from the Crystallography Open Database"}, "notes_on_the_results": {"notes": ["Electronic permittivity ε∞, with the ions held: 2.17. Well below the gap and above the vibrations, the mean gives a refractive index of 1.472.", "Born charges in e, as means over directions: Sr +2.40, F −1.20.", "Static permittivity, with the ions free and the cell held: 6.49. The ions' part comes from the vibration at 226 cm⁻¹, whose kinetic energy is 70% F and 30% Sr.", "Optical vibrations at Γ, without the longitudinal shift, in cm⁻¹: 226* (×3), 293 (×3). Those marked * are infrared-active. The lowest one's kinetic energy is 70% F and 30% Sr, and the highest one's 100% F. With the field that a long polar wave brings, the highest frequency in any direction is 392 cm⁻¹, and that vibration's kinetic energy is 70% F and 30% Sr."]}, "run_times": {"this_calculation": ["Our DFT code, r²SCAN+D3 DFPT Γ-point phonons, permittivity and Born charges with their ground state (3 atoms, 6×6×6 k-mesh): 15 s on 4 vCPUs (Intel Xeon)."]}}